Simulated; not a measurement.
{"formula": "ScAlN2", "space_group": "Pmc2_1", "property": "barrier to an ion's migration", "of": {"ion": "Sc", "charge": 3, "mechanism": "vacancy", "path": "the easiest"}, "method": {"name": "HSE06 in a supercell, on paths from nudged elastic bands in the learned potential PET-OMat", "program": "The DFT code, with UPET 0.3.1 and ASE 3.30 for the paths", "known_error": "In our tests on 21 barriers of charged defects in insulators, nearly all of them vacancies, HSE06 missed the measured one by 0.16 eV on average and was too low in 17, where r²SCAN missed by 0.13 eV; none of those had a charge of over 2, for which supercells err more."}, "notes": ["The barrier is the least energy, above the lowest form of one isolated vacancy, at which the hops that were found join into an endless path. The energy to make the vacancy, its binding to other defects, and zero-point motion are left out.", "The potential's own values and the size corrections come from structures that the learned potential PET-OMat relaxed and DFT didn't. The potential was trained on PBE, and has no notion of charge.", "Each energy has its own size correction, for the strain between the defect and its periodic copies, which the potential finds in a cell of 256 atoms. By a sum over point charges, the charge's interaction with its copies makes the barrier too high by about 1.6 eV divided by the static permittivity, which wasn't calculated.", "HSE06 samples the supercell's whole zone with one special k-point.", "The limiting hop is that of DFT's path, and needn't be the one that sets the potential's own barrier.", "Within one search, any second potential only recalculates the energies, with no atom moved, and its figures aren't given here.", "The search follows a limited number of forms and hops, and can miss a lower path.", "Fixed settings of the search for hops, unless a run says otherwise: BFGS relaxes the defect's forms to 0.015 eV/Å or for 150 steps, whichever comes first. A band starts with 5 to 9 images between its ends, and has springs of 1 eV/Å² and the improved tangent. FIRE moves it to 0.3 eV/Å or for 25 steps, and then, with its top image climbing and looser limits for the others, to 0.04 eV/Å or for 80 steps. A band that passes a resting place is split there. A top image that hasn't settled is then moved on its own, by BFGS. A hop is given up if its ends relax to other places, if over 0.12 eV/Å is left on its top image, or if an atom jumps over 2.2 Å between images. In a larger cell BFGS relaxes each form and saddle to 0.01 eV/Å or for 110 steps, with a saddle kept from moving along its band. Any band still running 120 minutes into the search is stopped, and so is any relaxation at 180 minutes.", "Fixed settings of DFT's correction of a hop: it takes up to 10 quasi-Newton steps, which start from the potential's force constants and move no atom over 0.2 Å. They end once the next is predicted to change the energy by under 0.02 eV, or 0.06 after the last that is allowed, and that change is added. A saddle whose first forces reach 0.15 eV/Å (rms) is also tested by a step off it, if any step is left. HSE06 takes its own such steps after the semilocal functional's, from that one's geometry and force constants wherever it has settled the cell.", "The remaining notes are on the crystal's structure and ground state.", "The gap in r²SCAN is typically 20 to 30% too narrow, by our tests."], "values": {"barrier_eV": 1.83, "path_crosses_the_crystal": "along c", "hops_calculated_in_DFT": [{"between": "two Sc sites", "length_Å": 3.23, "direction": "in the bc plane", "saddle_above_the_lowest_form_eV": 1.83}, {"between": "two Sc sites", "length_Å": 3.32, "direction": "along a", "saddle_above_the_lowest_form_eV": 1.88}], "neighbours_of_the_moving_ion": {"at_the_limiting_saddle": "2 N at 1.96 to 2.04 Å, 2 more N at 2.46 to 2.67 Å and 3 Al at 2.69 to 3.10 Å", "nearest_other_atom_there": "N at 3.14 Å", "nearest_N_there_had_they_not_moved": "1.64 to 1.77 Å", "nearest_N_when_it_is_on_its_lattice_site": "4 at 2.05 to 2.16 Å"}, "size_correction_in_the_barrier_eV": -0.34, "by_the_learned_potential_alone": {"barrier_eV": 1.61, "energies_along_the_limiting_hop_without_size_correction_eV": [0.0, 0.31, 1.59, 2.25, 1.23, 0.3, 0.01], "limiting_hop_bows_by_Å": 0.5}}, "structure": {"cell": {"a": 3.323, "b": 5.904, "c": 4.952}, "sites": [["Sc", "2a", 0, 0.1755, 0], ["Al", "2b", 0.5, 0.3403, 0.4814], ["N", "2a", 0, 0.1831, 0.5643], ["N", "2b", 0.5, 0.3594, 0.1015]], "relaxed_in": "r²SCAN", "starting_structure": "an ordered model of a disordered alloy, made by putting other elements into a structure from the Materials Project or the Crystallography Open Database and relaxing it with the learned potential PET-OMat"}, "ground_state": {"method": "r²SCAN", "program": "dft", "energy_above_hull_meV_per_atom": 197, "magnetic_order": "none"}, "notes_on_the_results": {"notes": ["The supercell has 64 atoms and repeats every 9.9 Å, with the crystal's lattice held. The vacancy is made by removing Sc³⁺, against a uniform background charge, so no polaron goes with it. A real vacancy may take a lower charge than that. The lattice is r²SCAN's, and HSE06's own could give another barrier. PET-MAD was tried first, but didn't reach the saddle of a hop that might decide the barrier. The potential has no notion of charge, so its own energies may be those of another charge.", "For comparison, r²SCAN by the DFT code puts the limiting saddle 1.82 eV above the same form of the vacancy, with the same correction for the cell's size, where HSE06 has 1.83.", "On the vacancy as r²SCAN had relaxed it, HSE06 found forces of 0.12 eV/Å (rms), and took 1 step, which moved atoms by up to 0.06 Å. On the saddle as r²SCAN had relaxed it, HSE06 found forces of 0.13 eV/Å (rms), and took 2 steps, which moved atoms by up to 0.03 Å.", "HSE06's barrier was sought only for the easiest path. In the semilocal functional, the easiest path takes 1.82 eV, and joining hops into one network in all three directions takes 3.62 eV, by a calculation that rests partly on structures which only the potential PET-MAD relaxed.", "The remaining notes are on the crystal's structure and ground state.", "Another structure of this formula, one from the Materials Project in space group Pna2_1, lies 20 meV per atom below the crystal."]}, "run_times": {"this_property": ["HSE06 single point, 8 runs: from 9 s (8 atoms, 32 k-points) to 29 s (63 atoms, 1 k-point, charged cell) on 16 vCPUs (AMD EPYC), summing to 3.0 min.", "r²SCAN single point, 23 runs: from 4 s (8 atoms, 32 k-points) to 14 s (63 atoms, 1 k-point, charged cell) on 4 vCPUs (AMD EPYC), summing to 3.9 min.", "The learned potential PET-MAD, relaxations and nudged elastic bands for a vacancy's hops (63 atoms, at least 4 paths, minima and saddles relaxed again with 255 atoms): 7.4 min on 16 vCPUs (Intel Xeon).", "The learned potential PET-OMat, relaxations and nudged elastic bands for a vacancy's hops (63 atoms, at least 4 paths, minima and saddles relaxed again with 255 atoms): 3.1 min on 16 vCPUs (Intel Xeon).", "The learned potential PET-OMat, finite-difference Hessian to precondition DFT's steps, 3 runs (63 atoms): 28 to 41 s each on 4 vCPUs (AMD EPYC), summing to 98 s.", "Together these used 4.0 vCPU-hours."]}}